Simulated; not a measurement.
{"formula": "ZnAu2F12", "space_group": "C2/c", "property": "band gap", "method": {"name": "HSE06, without phonons or spin–orbit coupling, but for the values that name the coupling", "program": "dft", "known_error": "In our one test on a compound with trivalent Cu, Ag or Au, the mixed-valent AgO, HSE06's gap was a few tenths of an eV narrower than the measured one, though it often overstates other metals' gaps between d levels."}, "notes": ["If this gap lies between the filled and the empty d levels of Au, excitations within that shell can absorb light far below it.", "The change that spin–orbit coupling makes to the gap is from HSE06 made self-consistent with it.", "Coordinates of k are in the reciprocal axes of the conventional cell."], "structure": {"cell": {"a": 10.565, "b": 8.489, "c": 9.834, "beta": 117.11}, "sites": [["Zn", "4e", 0, 0.1664, 0.25], ["Au", "8f", 0.2487, 0.0007, 0.6232], ["F", "8f", 0.1261, 0.1595, 0.4788], ["F", "8f", 0.1262, -0.0014, 0.7243], ["F", "8f", 0.1336, 0.3489, 0.7376], ["F", "8f", 0.131, 0.3345, 0.2396], ["F", "8f", 0.132, 0.157, 0.9914], ["F", "8f", 0.1341, 0.4955, 0.4742]], "relaxed_in": "r²SCAN", "starting_structure": "a guess, made by putting other elements into another crystal's structure, and relaxing or resizing it with learned potentials"}, "values": {"band_gap_eV": 4.01, "gap_type": "direct", "valence_top_at": "zone-boundary point k = (0.5, 0.5, 0)", "conduction_bottom_at": "zone-boundary point k = (0.5, 0.5, 0)", "least_direct_gap_eV": 4.01, "band_gap_with_spin_orbit_eV": 4.01, "least_direct_gap_with_spin_orbit_eV": 4.01}, "ground_state": {"method": "r²SCAN", "program": "dft", "energy_above_hull_meV_per_atom": 0, "band_gap_eV": 2.37, "band_gap_with_spin_orbit_eV": 2.36, "magnetic_order": "none"}, "notes_on_the_results": {"notes": ["In hindsight, the test on AgO probably shows no error of HSE06's."]}, "run_times": {"this_property": ["HSE06 single point with band energies, 2 runs (30 atoms): 20 s (12 k-points, bands at 1 k-point) and 57 s (45 k-points, bands at 7 k-points) on 16 vCPUs (AMD EPYC).", "HSE06+SOC single point with band energies (30 atoms, 12 k-points, bands at 1 k-point): 75 s on 32 vCPUs (AMD EPYC).", "Together these used 61 vCPU-minutes."]}}